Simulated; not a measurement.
{"property": "capture of carriers at a defect's level", "host": "wurtzite GaN", "formula": "GaN", "space_group": "P6_3mc", "defect": "Ru on a site of Ga", "symbol": "Ru_Ga", "level": "(+1/0)", "series": ["Capture at the levels of Ru_Ga in wurtzite GaN", "Capture at the (+1/0) level of Ru_Ga in wurtzite GaN, alone and with a neighbouring defect", "Capture at the (+1/0) level of defects on a site of Ga in wurtzite GaN", "Capture at the (+1/0) level of Ru on a cation's site, in several hosts"], "method": "Every value is calculated by DFT, and not measured, in our plane-wave PAW DFT code. Each is under its method's name: the screened hybrid HSE06; DD-r²SCAN, which is r²SCAN with a share of 1/ε∞ = 0.184 of unscreened exact exchange; the middle-range hybrid HISS; or plain r²SCAN, whose gap is too narrow. The cell has 156 sites, on r²SCAN's lattice, with one mean-value k-point and smooth cutoffs centred on 480 eV (HSE06 and HISS) and 510 eV (DD-r²SCAN and r²SCAN). Each charge's start came from a search of many sites, shapes and spins in r²SCAN and HSE06. HSE06 relaxed those starts. To find two states that a downhill path joins, one charge's structure is then given the other charge and relaxed. Each method relaxed both states at those spins, and followed each along the line through the minima, with closed shells kept unpolarised. Lower electronic states were searched for at both minima's structures, and not at the other points. The points take a looser SCF tolerance than the default, which moved a test's energy by under 0.2 meV. Where the carrier leaves its orbital on the defect, the difference of the two curves is extended as a straight line. Levels have Kumagai and Oba's correction (Phys. Rev. B 89, 195205), and count from that method's own band edges. The ions beyond the cell are added, as a second vibration that a point charge displaces, to the relaxation energies, Huang–Rhys factors, light, barriers and cross-sections. Cross-sections follow Alkauskas, Yan and Van de Walle (Phys. Rev. B 90, 075202), on each method's anharmonic curves. All take HSE06's electron–phonon coupling with the bands within 26 meV of the edge, uncorrected for the cell's charge, and a point charge's Sommerfeld factor at HSE06's harmonic mean mass. That analysis is by our own code. There is no spin–orbit coupling, dispersion term, vibrational entropy or narrowing of the gap by vibrations.", "lab_check": {"result": "This kind missed most of the marks that were set before it was compared with measurements. Only its levels passed. The figures are HSE06's, mostly for Si, Ge and GaN, and no gate oxide or silicon nitride was checked.", "levels": "Passed in HSE06 and DD-r²SCAN, and missed in the other two. 55 of 57 were found, and missed by 0.13 eV on average (10% of the gap), and by up to 0.67. DD-r²SCAN's missed by 0.13, HISS's by 0.18 and r²SCAN's by 0.28. Differences within a host missed by 0.14 eV, which is 90% of their mean size, though those over 0.2 eV had the right sign in 93% of pairs. The only three in oxides (Ga₂O₃ and ZnO) were all about 0.4 eV too shallow (34 to 71% of their depth). HSE06's gaps of GaN and AlN are 8% too narrow, and the other hybrids' 5 to 16% too wide. Oxides' gaps may be further off.", "relaxation_energies": "Missed. 20 were too large by 0.17 eV on average (53% of the measured mean), as an offset and not a factor, and the other hybrids' were larger still. In GaN about 0.07 eV of that comes from how the measured ones are defined. Changes within a host were good to 28%, and those over 0.1 eV had the right sign in 96% of pairs. Ten phonon energies were 37% too low, largely as they leave out the ions beyond the cell.", "light": "Missed. All 16 energies were too low, by 0.45 eV on average (17%; DD-r²SCAN's missed by 12% and HISS's by 11%) and by up to 1.3 in ZnO, though changes over 0.2 eV within a host all had the right sign. Ten widths in GaN were within 11% on average, but their order was unreliable.", "cross_sections": "Missed badly. 30 of 44 got a value. The 16 that release under three times their relaxation energy were off by a median factor of 10, and by up to 10⁵. The other 14 were off by a median factor of about 6,000, and by up to 10¹⁰ or more, nearly all too low, as were all 7 at attractive centres.", "barriers": "Missed. The cross-sections' own had a value for only 11, which missed by 0.02 eV on average, or as much as their size. Of the 16 classical barriers on the curves, 8 were under 0.1 eV, and the rest were 0.12 to 2.3 eV. So a high barrier or a small cross-section here doesn't show that the real capture is slow."}, "known_error": "A random sample, of 69 levels of 25 defects, was repeated in HSE06 in a cell about twice as large, at one k-point. In gaps over 2 eV the levels moved by 0.3% of the gap on average, the relaxation energies by 1.5% of their mean and the barriers by 5% of theirs. In narrower gaps those were 1.3%, 7% and 27%, the last mostly in a few cases. Cross-sections typically moved under twofold, but at worst by over 10⁵ (in Ge). By the later, fuller set of those repeats, about one in nine distances between the minima, and one in seven Huang–Rhys factors, moved by 10% or more. Searching 26 crossings in all coordinates changed their barriers by about 20% of their mean, and lowered 5 by over 0.1 eV. In a small cell, VASP's HSE06 repeated 172 sums of the two relaxation energies to 0.3% of their mean in the wider gaps, and to 0.5% in the narrower. In one more it ended in another electronic state, and was 55% higher. A barrier that rests on an extended curve is rough. Searching 47 defects again, with three times the random moves, found a state that was over 0.1 eV lower at 5 of their 154 stable charges (3%), all in oxides.", "definitions": "Q is the mass-weighted distance along the straight line from the higher charge's minimum (x = 0) to the lower's (x = 1). A charge's relaxation energy is its energy at the other's structure above its own minimum. Its phonon energy is from the cell's curvature along Q about that minimum, and its Huang–Rhys factor counts the phonons in its relaxation. A barrier on the curves is the least classical energy at which the two states meet, with the carrier at its band's edge. Tunnelling or a crossing off the line can make a real activation energy far lower, and a repulsive centre's field adds to it. Marcus's is (released − λ)²/4λ, for the mean relaxation energy λ, where the two are within twofold. A capture is inverted if it releases more than the final charge's relaxation energy. Light's energies are vertical ones, between the level and that band's edge. They're given where they lie in the gap and both charges keep the carrier on the defect, and don't show that it glows. A width is at half height, for a Gaussian. It takes one vibration along the line for all those in the cell, and so is narrower than they would give wherever soft and stiff ones both take part. A cross-section is for direct capture by many phonons alone, into one final structure, and is the coefficient over √(3kT/m), with the density-of-states mass. It leaves out capture through excited or hydrogen-like states, other vibrations, Auger capture and light, so a real one can be far larger. The carrier is taken to be in its band, though many oxides trap holes by themselves. A host's atom between the sites, with an empty site beside it, has sometimes just swung aside by about 1 Å, with its bonds whole. A small v is a vacancy.", "band_gap_eV": {"HSE06": 3.21, "DD-r²SCAN": 3.69, "HISS": 4.06, "r²SCAN": 2.36}, "level_above_valence_band_eV": {"HSE06": 2.42, "DD-r²SCAN": 2.57, "HISS": 2.59, "r²SCAN": 1.98}, "distance_between_the_minima_u½Å": {"HSE06": 1.52, "DD-r²SCAN": 1.49, "HISS": 1.49, "r²SCAN": 1.51}, "longest_move_of_an_atom_Å": {"HSE06": 0.14, "DD-r²SCAN": 0.14, "HISS": 0.14, "r²SCAN": 0.14}, "part_of_each_relaxation_energy_from_ions_beyond_the_cell_eV": 0.14, "states": [{"charge": 1, "net_spin_μB": 0, "structure_in_HSE06": "One Ru lies on a 4-fold site of Ga, with 4 N at 1.94 to 1.99 Å.", "relaxation_energy_eV": {"HSE06": 0.66, "DD-r²SCAN": 0.68, "HISS": 0.74, "r²SCAN": 0.59}, "phonon_energy_meV": {"HSE06": 44, "DD-r²SCAN": 46, "HISS": 49, "r²SCAN": 41}, "Huang_Rhys_factor": {"HSE06": 13.0, "DD-r²SCAN": 13.0, "HISS": 14.0, "r²SCAN": 12.0}}, {"charge": 0, "net_spin_μB": 1, "structure_in_HSE06": "One Ru lies on a 4-fold site of Ga, with 4 N at 2.00 to 2.04 Å.", "relaxation_energy_eV": {"HSE06": 0.65, "DD-r²SCAN": 0.68, "HISS": 0.75, "r²SCAN": 0.55}, "phonon_energy_meV": {"HSE06": 43, "DD-r²SCAN": 45, "HISS": 47, "r²SCAN": 40}, "Huang_Rhys_factor": {"HSE06": 13.0, "DD-r²SCAN": 14.0, "HISS": 14.0, "r²SCAN": 12.0}}], "electron_capture": {"reaction": "Ru_Ga(+1) + e⁻ → Ru_Ga(0)", "centre": "attractive", "energy_released_eV": {"HSE06": 0.79, "DD-r²SCAN": 1.12, "HISS": 1.47, "r²SCAN": 0.38}, "barrier_rests_on_an_extended_curve_in": "HSE06, DD-r²SCAN and HISS", "barrier_on_the_curves_eV": {"HSE06": 0.01, "DD-r²SCAN": 0.08, "r²SCAN": 0.02}, "Marcus's_barrier_eV": {"HSE06": 0.01, "DD-r²SCAN": 0.07, "HISS": 0.18, "r²SCAN": 0.02}, "emitted_light_eV": {"HSE06": 0.14, "DD-r²SCAN": 0.44, "HISS": 0.72}, "its_width_at_0_K_eV": {"HISS": 0.48}, "absorbed_light_that_frees_the_carrier_eV": {"HSE06": 1.45, "DD-r²SCAN": 1.8, "HISS": 2.21, "r²SCAN": 0.97}, "doubts_on_the_cross_section": "An attractive centre often captures much faster through its hydrogen-like states.", "direct_multiphonon_cross_section_at_300_K_cm²": {"HSE06": 4.8e-16, "DD-r²SCAN": 1e-16, "HISS": 1.2e-17, "r²SCAN": 3.2e-16}, "its_range_among_the_hybrids_in_decades": 1.6, "in_HSE06": {"coupling_eV_per_u½Å": 0.005, "coupling_taken_at": "Ru_Ga(0)", "Sommerfeld_factor_at_300_K": 7.4, "coefficient_at_300_K_cm³_per_s": 1.3e-08, "cross_section_cm²": {"150 K": 9.7e-16, "450 K": 3.1e-16}, "its_activation_energy_near_300_K_eV": -0.03}}, "hole_capture": {"reaction": "Ru_Ga(0) + h⁺ → Ru_Ga(+1)", "centre": "neutral", "energy_released_eV": {"HSE06": 2.42, "DD-r²SCAN": 2.57, "HISS": 2.59, "r²SCAN": 1.98}, "Marcus's_barrier_eV": {"HSE06": 1.2, "DD-r²SCAN": 1.3, "HISS": 1.13, "r²SCAN": 0.87}, "emitted_light_eV": {"HSE06": 1.76, "DD-r²SCAN": 1.89, "HISS": 1.84, "r²SCAN": 1.39}, "its_width_at_0_K_eV": {"HSE06": 0.44, "DD-r²SCAN": 0.45, "HISS": 0.47, "r²SCAN": 0.41}, "absorbed_light_that_frees_the_carrier_eV": {"HSE06": 3.07, "DD-r²SCAN": 3.25, "HISS": 3.34}, "doubts_on_the_cross_section": "In HSE06 the capture releases over three times its relaxation energy, where one vibration gives far too little, and other routes usually take over. The coupling is that of one of several orbitals of nearly the same energy, so the carrier's own may differ.", "direct_multiphonon_cross_section_at_300_K_cm²": {"HSE06": "under 1e-24", "DD-r²SCAN": "under 1e-24", "HISS": "under 1e-24", "r²SCAN": 3.6e-22}, "in_HSE06": {"coupling_eV_per_u½Å": 0.015, "coupling_taken_at": "Ru_Ga(+1)", "Sommerfeld_factor_at_300_K": 1.0}}, "agreement_between_methods": {"the_level_lies": {"in the gap's upper half": "HSE06, DD-r²SCAN, HISS and r²SCAN"}, "the_lower_barrier_on_the_curves_is": {"the electron's": "HSE06, DD-r²SCAN, HISS and r²SCAN"}, "the_electron's_capture_is": {"inverted": "HSE06, DD-r²SCAN and HISS", "not inverted": "r²SCAN"}, "the_hole's_capture_is": {"inverted": "HSE06, DD-r²SCAN, HISS and r²SCAN"}, "range_of_λ_among_the_hybrids_as_percent_of_its_mean": 13}, "atoms_in_HSE06": {"orbital_that_takes_the_carrier": "By Löwdin's projections at x = 0.5 and one k-point, which can make like atoms differ, it has 54% on Ru1 (mostly d), 13% on N3 (mostly p) and 13% on N1 (mostly p), and 2% on the half of the atoms that is furthest from the defect.", "bonds_and_near_distances_that_change_most_Å_from_+1_to_0": ["N1–Ru1 1.935 → 2.031", "N3–Ru1 1.936 → 2.031", "N1–Ga1 1.985 → 1.907", "Ga2–N3 1.985 → 1.907", "N2–Ru1 1.936 → 2.001", "N4–Ru1 1.986 → 2.037"], "columns": "atom | place at x = 0, in Å from the defect's middle | move to x = 1, in Å | moments at x = 0 and 1, in μB | Bader charges likewise", "nearest_atoms": ["N1 | -1.60 0.92 -0.57 | -0.09 0.11 -0.01 | 0.00 0.06 | -1.47 -1.57", "N3 | 0.00 -1.85 -0.57 | 0.05 -0.13 -0.01 | 0.00 0.06 | -1.47 -1.57", "N4 | 0.00 0.00 1.99 | -0.01 -0.01 0.01 | 0.00 0.01 | -1.49 -1.52", "Ga1 | -1.60 2.79 0.08 | -0.01 0.02 0.00 | 0.00 0.02 | 1.68 1.69", "Ga2 | 1.62 -2.78 0.08 | 0.01 -0.02 0.00 | 0.00 0.02 | 1.68 1.69"]}, "curves_in_HSE06": {"columns": "x | Q in u½Å | the cell's energy in eV above its own minimum, of Ru_Ga(+1) | of Ru_Ga(0). Brackets mark a point that the curve leaves out, as one charge's electrons are changing their state there or before it, and a dash one that wasn't obtained.", "points": ["-2.13 | -3.23 | 2.605 | –", "-1.58 | -2.39 | 1.405 | –", "-1.04 | -1.58 | 0.606 | –", "-0.51 | -0.78 | 0.145 | (1.064)", "0.00 | 0.00 | 0.000 | 0.506", "0.25 | 0.38 | 0.033 | 0.285", "0.50 | 0.76 | 0.132 | 0.127", "0.75 | 1.14 | 0.293 | 0.032", "1.00 | 1.52 | 0.516 | 0.000", "1.53 | 2.31 | 1.172 | 0.138", "2.10 | 3.18 | 2.156 | 0.595", "2.69 | 4.08 | 3.450 | 1.393", "3.33 | 5.04 | 5.106 | 2.590"]}, "host_crystal": {"primitive_cell_Å": ["3.1839 0.0000 0.0000", "-1.5920 2.7574 0.0000", "0.0000 0.0000 5.1846"], "supercell_matrix": [[3, -1, 1], [-2, -3, 2], [1, -2, -2]], "nearest_image_Å": 12.6, "means_over_directions_in_r²SCAN": {"optical_permittivity": 5.43, "static_permittivity": 9.95, "mean_longitudinal_optical_phonon_meV": 91}, "masses_of_one_band_and_valley_in_HSE06": {"electron": {"density_of_states": 0.2, "harmonic_mean": 0.2}, "hole": {"density_of_states": 1.4, "harmonic_mean": 0.51}}}, "run_times": ["HSE06 relaxation and search for lower electronic states in our DFT code, 3 runs (156 atoms): 30 to 60 s each on one H200.", "HSE06 in our DFT code: both charges' relaxations, the points of both curves, and the searches for lower electronic states (156 atoms): 261 s on one H200.", "HSE06 relaxation of the perfect supercell, and band edges in the primitive cell, in our DFT code (156 atoms): 19 s on one H200.", "HSE06 electron–phonon couplings with the band edges in our DFT code (156 atoms): 118 s on one H200.", "DD-r²SCAN in our DFT code: both charges' relaxations, the points of both curves, and the searches for lower electronic states (156 atoms): 336 s on one H200.", "DD-r²SCAN relaxation of the perfect supercell, and band edges in the primitive cell, in our DFT code (156 atoms): 17 s on one H200.", "HISS in our DFT code: both charges' relaxations, the points of both curves, and the searches for lower electronic states (156 atoms): 309 s on one H200.", "HISS relaxation of the perfect supercell, and band edges in the primitive cell, in our DFT code (156 atoms): 28 s on one H200.", "r²SCAN in our DFT code: both charges' relaxations, the points of both curves, and the searches for lower electronic states (156 atoms): 722 s on 32 vCPUs (AMD EPYC).", "r²SCAN relaxation of the perfect supercell, and band edges in the primitive cell, in our DFT code (156 atoms): 12 s on one H200."]}